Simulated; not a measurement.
{"material": "amorphous Sn₅₆Zn₃₈Zr₆ oxide", "nominal_atomic_percent": {"O": 61.83, "Sn": 21.37, "Zn": 14.5, "Zr": 2.29}, "how_its_cells_were_made": "The learned potential PET-MAD-S 1.6 cooled 6 melts of about 101 atoms (starting temperature 3200 to 3500 K) at 70 to 78 K/ps, with its pressure corrected to DFT's, to 45% of their starting temperature, and then to 300 K in a few ps. VASP, in r²SCAN+rVV10 without spin, then relaxed each glass's atoms and volume at 0 K. Springs kept the hot anions from pairing. So fast a quench leaves more disorder than a real glass has, and the composition may really crystallise or unmix.", "cell": "Number 1 of 6. One cell's values scatter about the glass's.", "atoms_in_the_cell": {"O": 63, "Sn": 22, "Zn": 15, "Zr": 2}, "structure": {"method": "A learned potential's quench, last relaxed in r²SCAN+rVV10 by our DFT code.", "cubic_cell_side_angstrom": 10.769, "positions_angstrom": {"O": [[2.4, 9.69, 8.5], [5.31, 4.94, 5.25], [9.42, 5.53, 0.77], [0.91, 4.16, 2.75], [3.69, 5.17, 2.83], [9.66, 0.87, 7.18], [2.51, 8.86, 5.5], [4.82, 0.27, 0.72], [9.72, 2.91, 1.22], [6.75, 4.88, 2.92], [3.69, 2.35, 4.24], [10.46, 9.87, 4.81], [7.78, 0.8, 10.31], [6.78, 5.75, 0.45], [7.59, 2.82, 6.92], [4.25, 2.44, 7.1], [1.54, 7.64, 9.62], [0.38, 5.46, 9.05], [4.16, 5.86, 10.57], [1.54, 2.54, 7.77], [7.84, 6.03, 5.77], [3.3, 4.7, 8.42], [1.83, 6.4, 1.13], [2.11, 9.73, 0.68], [9.86, 2.98, 9.04], [7.48, 0.18, 5.35], [9.15, 5.66, 3.51], [4.58, 2.83, 1.88], [9.11, 2.16, 3.94], [10.57, 0.39, 2.12], [7.05, 8.86, 10.67], [10.52, 9.31, 7.81], [7.12, 2.38, 1.85], [2.87, 7.08, 7.3], [7.5, 9.06, 7.26], [2.19, 0.51, 6.45], [5.64, 0.05, 3.18], [6.28, 2.44, 4.63], [2.05, 1.89, 1.89], [8.47, 6.83, 8.89], [5.93, 5.43, 7.94], [2.8, 10.31, 3.23], [7.78, 7.71, 2.05], [7.38, 3.55, 10.09], [5.83, 8.04, 3.68], [10.27, 3.95, 6.06], [4.91, 2.97, 9.93], [8.0, 10.36, 2.29], [4.93, 10.4, 6.08], [4.51, 8.44, 1.1], [1.94, 3.81, 10.52], [10.44, 7.01, 6.73], [5.28, 7.69, 6.45], [10.72, 0.42, 10.01], [2.63, 4.47, 5.8], [2.67, 0.99, 9.74], [0.82, 6.33, 4.48], [10.75, 8.02, 2.45], [6.55, 0.88, 8.19], [4.91, 9.23, 8.83], [8.23, 8.47, 4.77], [0.97, 1.77, 4.63], [9.94, 8.24, 10.53]], "Sn": [[8.0, 4.13, 1.31], [3.87, 1.03, 2.56], [10.44, 7.44, 8.68], [3.68, 9.86, 10.26], [0.93, 8.19, 0.77], [2.52, 2.45, 5.9], [6.32, 9.12, 5.35], [3.16, 2.76, 9.03], [5.1, 3.83, 3.58], [6.24, 9.24, 1.8], [9.87, 5.71, 5.35], [1.59, 10.47, 4.72], [0.11, 2.29, 2.85], [2.27, 5.77, 9.88], [9.16, 9.8, 6.34], [7.4, 6.67, 3.73], [7.41, 1.18, 3.44], [5.92, 1.44, 6.41], [3.72, 9.0, 7.15], [8.16, 2.07, 8.79], [5.71, 4.8, 9.83], [8.2, 7.19, 0.13]], "Zn": [[6.06, 1.76, 0.28], [0.01, 5.98, 2.4], [7.14, 7.08, 7.47], [3.93, 6.7, 1.62], [0.19, 3.98, 7.82], [10.57, 3.98, 10.56], [9.39, 2.25, 5.83], [6.81, 9.9, 9.06], [9.55, 9.38, 3.06], [6.89, 4.44, 6.3], [9.24, 0.59, 0.7], [1.44, 7.4, 5.94], [2.69, 3.75, 1.58], [2.14, 5.03, 4.02], [1.26, 0.72, 0.62]], "Zr": [[4.1, 5.62, 6.77], [0.89, 0.33, 8.32]]}}, "density": {"method": "The volume that VASP's r²SCAN+rVV10 gave after the learned potential's quench.", "known_error": "It was 4% from the measured density (root mean square) in 45 oxide glasses and dense films.", "g_per_cm3": 6.36}, "thermal_conductivity": {"method": "Calculated by the harmonic theory of Allen and Feldman, in r²SCAN+rVV10 without spin, by our plane-wave PAW DFT code. That relaxed the cell's atoms again at its volume, to 0.003 eV/Å, and found its force constants by perturbation theory, at 500 eV and Γ. They were interpolated to 4×4×4 wavevectors, with the long-ranged forces of the Born charges. A mode's diffusivity sums its couplings to the others by the heat flux, and we gave that sum's delta function a Gaussian's standard deviation of 1 meV, which is four spacings of the lower half of the modes. The modes have Bose–Einstein statistics, and the structure is frozen at every temperature. Anharmonicity, the long free paths of sound waves, any electrons' heat and a film's interfaces are left out.", "known_error": "It usually reads low, and it failed its check on films. For about 55 bulk oxide glasses at room temperature, it gave a median 0.8 of the measured value, and 0.65 to 1.1 for eight in ten. About a quarter of those were measured as diffusivities, which we multiplied by our own heat capacities. For 19 oxide and nitride films the median was 0.8 too, but that range was 0.5 to 1.6, and it predicted the changes between one laboratory's films no better than assuming none. In–Zn and In–Ga–Zn oxides read 0.45 to 0.75, and no oxide of Hf or Zr could be checked. Other temperatures are nearly unchecked, and the cold values can be much lower still, as Si₃N₄'s was at 100 K.", "at_300_k_w_per_m_k": 0.83, "along_x_y_and_z_at_300_k_w_per_m_k": [0.837, 0.797, 0.855], "by_temperature_w_per_m_k": {"100 K": 0.449, "150 K": 0.6, "200 K": 0.705, "250 K": 0.778, "300 K": 0.83, "400 K": 0.893, "500 K": 0.927, "600 K": 0.947}}, "dielectric_response": {"method": "Perturbation theory in r²SCAN+rVV10 by our DFT code, on a shifted 2×2×2 mesh, with the ions' part from the harmonic modes at Γ. One soft mode can dominate that part in a cell.", "known_error": "These weren't themselves checked against measurements. In 356 oxide cells both constants were a median 2% above those of a method in VASP, whose static constant erred by about 25% against measured oxides. That one was 1.6 to 1.8 times too high for five of nine films with much La or Zr, and only 0.4 to 0.6 of the four highest measured constants, those of Nb₂O₅, SrTa₂O₆, LaLuO₃ and a bismuth borate.", "electronic_dielectric_constant": 4.3, "static_dielectric_constant": 16.3, "mean_born_charges_e": {"O": -2.11, "Sn": 4.06, "Zn": 2.22, "Zr": 4.97}}, "run_times": ["r²SCAN+rVV10 relaxation, perturbation theory with a field and Allen–Feldman sums in our DFT code (102 atoms): 627 s on 16 vCPUs (AMD EPYC)."]}